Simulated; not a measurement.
{"step": "MoO2Cl2* → MoO2Cl* + Cl*", "covered_by": "O*, 9 in the cell, or 7.3 a nm²", "face": "tetragonal MoSi₂(112)", "about": "Part of a network of reactions for the thermal atomic layer deposition of MoSi2 on itself. The slab was cut from the crystal at rev-vdW-DF2's lattice (a = 3.215, c = 7.867 Å), and is 8.3 Å thick, with its lowest 57% of atoms held and Si outermost. In rev-vdW-DF2 it had the lowest surface energy of 19 endings of 9 low-index faces that aren't polar, each in its smallest cell, at chemical potentials midway between those of the film's equilibria with its two neighbouring solids. In rev-vdW-DF2's tests of this slab with Cl, CO and an adatom, a finer k-mesh than the energies' moved an energy of adsorption by up to 0.02 eV (1.8%), a wider cell (where the site was the same) by 0.03 eV (2.3%), and more held layers by 0.09 eV (7.4%), where the percentages are of those energies' mean size. Its outer atoms shift off their symmetric places, in patterns that lie within 0.02 eV a cell of one another. The film is taken to be this form of the crystal, though it may grow in another, or be amorphous.", "method": "Plane-wave PAW DFT in our DFT code. rev-vdW-DF2 made the structures and vibrations, from starts that learned potentials proposed, and r²SCAN+rVV10, optB88-vdW and RPBE are single points on those structures. optB88-vdW is close kin to rev-vdW-DF2, so their agreement shows little. RPBE has no dispersion, so it binds large fragments too weakly, to the slab and to each other. A star marks what is adsorbed. Energies are electronic, with no zero-point energy unless they say so. PET-MAD ran with D3 dispersion. The slab is Mo24Si60, with its lowest 48 atoms held, in a cell of 1.24 nm² by 25 Å, with a dipole correction. Its k-mesh is 2×2 shifted for structures and 3×3 for energies, which are extrapolated from a Gaussian smearing of 0.2 eV. Each energy had a search for lower electronic states. rev-vdW-DF2's also tested for a magnet, and the other methods have spin only where it found one. In a bond or a structure the slab's atoms are marked (s) and the layer's (l), and z is from the slab's highest atom under the layer alone. Atoms count as bonded within 1.22 times the sum of their covalent radii plus 0.1 Å, and hollows of different stacking aren't told apart. Wavenumbers are with the slab held still, so by the reduced mass the stretch of a bond to one of its atoms is too low, by up to about half where that atom is much the lighter. The layer is held still too, so the stretch of a heavy atom's bond to one of its light atoms can be several times too low. The layer's copies are spectators, and whatever the equation names is added to them. Every structure has that same count, which stay whole on the slab but are arranged anew, and its energy is taken against the layer alone, as its own search arranged it, which needn't be the lowest way. What is added can squeeze the spectators into the rest of a small cell, which can cost more than on a wide face at this coverage. Only a metal atom that is added, bare or in a complex, may bond to spectators, and not if one of its ligands is their like. Any other bond to one counts as another species, and so as another step. Whether such a layer would form, or last at a process's temperature, isn't tested here. Each reactant and product is at its lowest found, in a cell of its own with the whole layer. But MoO2Cl2* was sought by landing the free molecule, so a lower form may lie behind a barrier. A path may pass through such a form, and the values still count from the given one.", "the_layer_alone_in_rev-vdW-DF2": {"copies_by_their_bonds": {"O to 1 Mo and 2 Si": 5, "O to 2 Si": 4}, "it_rebuilds_the_face": "It moves atoms of the slab by up to about 1.4 Å."}, "search": "The learned potential PET-MAD began 18 scans and 40 guesses with the bonds half made, tried tops in 64 further arrangements of the spectators, and refined the lowest. DFT tried 2 of its lowest paths, and a lower one may exist. Moves between sites, of the spectators too, are taken to be faster than the step.", "known_errors": ["Against 15 barriers of small molecules on Ru, Rh, Ir and NiAl, derived from measurements (three are those of functionals that match molecular beams, one of them RPBE), the mean absolute error was 0.41 eV (46% of the mean size) in rev-vdW-DF2, 0.50 (55%) in r²SCAN+rVV10, 0.35 (39%) in optB88-vdW and 0.16 (18%) in RPBE. On average rev-vdW-DF2 put the 7 from the gas 0.56 eV (77%) too low, the 5 splittings on the surface 0.29 eV (31%) too low and the 3 recombinations 0.28 eV (22%) too high. In rev-vdW-DF2, 29 differences between them of over 0.2 eV (0.87 on average) were 58% off, and 86% had the right sign. So rev-vdW-DF2 missed our pass mark (0.2 eV and 25%, with differences under 50% off and 85% right in sign). RPBE met it. Trends between faces are barely tested. No measured case had a halogen, a precursor or a large ligand, or was on Mo or a silicide.", "In all 26 whole reactions that were checked against tabulated enthalpies (of metal halides, carbonyls and RuO₄), all four methods put the way from the gaseous precursor to the film too far uphill, by a mean 1.6 to 1.9 eV a molecule (47% to 57% of the mean size). Their spread doesn't show this error, and how it's shared among the steps is unknown.", "That check is of clean faces. Among spectators only two values were checked, water's binding among O on Ru and CO's barrier to burning among O on Rh (with 0.44 of a layer, against the measured 0.5), and the mean absolute error was 0.18 eV (20% of the mean size) in rev-vdW-DF2, 0.33 (37%) in r²SCAN+rVV10, 0.18 (21%) in optB88-vdW and 0.27 (30%) in RPBE. These are too few for a pass.", "A lower arrangement may exist. A fragment that is no step's reactant has seldom had such a start.", "Of 161 random states and tops on covered faces, a search twice as long from another seed found one lower by over 0.1 eV for 29 (18%), by 1.12 eV at most, and only a higher one for 25. It found one for 1 of the 2 that had none.", "In 14 random cases with no spin in the narrower cells, VASP's r²SCAN+rVV10 gave the saddles' heights over their two ends within 0.008 eV of this program's on average (1.0% of their mean size), and 0.04 eV at worst."], "outcome": "The top is a saddle that was converged on DFT's forces, with a negative curvature along its mode. DFT relaxations from its two sides gave the structures before and after it. Those could stop at 0.05 eV/Å, so either may be a shelf and no true minimum.", "top_above_the_reactants_eV": {"covered": {"rev-vdW-DF2": 0.15, "r²SCAN+rVV10": 0.22, "optB88-vdW": 0.15, "RPBE": 0.15, "range": "0.07 eV, 42% of their mean size (0.07 eV without RPBE)"}}, "top_above_the_free_molecule_eV": {"covered": {"r²SCAN+rVV10": -3.81, "optB88-vdW": -3.33, "RPBE": -1.32, "signs": "agree"}, "clean": {"rev-vdW-DF2": -2.78, "r²SCAN+rVV10": -3.27, "optB88-vdW": -2.8, "RPBE": -1.2}}, "rise_of_the_top_from_the_clean_face_eV": {"r²SCAN+rVV10": -0.54, "optB88-vdW": -0.53, "RPBE": -0.12, "signs": "agree"}, "entrance": "PET-MAD pressed the molecule through the layer onto the slab and lifted it off in several ways, and DFT relaxed only the highest point of the lowest one or two, with the height of its centre held and springs that keep its bonds from stretching far, which can raise it. A point whose layer then moved by over 0.8 Å is passed over, so the easiest way in may be lower. It lay 3.2 Å from the slab, and at -0.41 eV against the free molecule in rev-vdW-DF2. So no clear barrier over the gas was seen, but the potential may hide one further in. The layer moved by up to 0.3 Å in that relaxation, so a point further in may lie higher.", "rates": {"about": "By transition-state theory, at kT/h over the highest in free energy of the top and the two sides, with no tunnelling, diffusion or count of equivalent paths. Where two fragments meet, a constant is per site, and is to be multiplied by both coverages. The adsorbate's atoms vibrate harmonically on a rigid slab, with imaginary modes and those under 50 cm⁻¹ raised to that, which understates the entropy of what is loosely bound. They leave out the layer's own vibrations and the entropy of its arrangements. The products apart have no energy here, so no rise to them is counted.", "°C": [200, 300, 400], "forward": {"rev-vdW-DF2_zero_point_change_to_the_top_eV": -0.01, "rev-vdW-DF2_prefactor_over_the_top_at_300_°C_per_s": "3.9e+12", "log10_rate_constant_per_s": {"rev-vdW-DF2": [11.0, 11.3, 11.5], "r²SCAN+rVV10": [10.3, 10.7, 11.0], "optB88-vdW": [11.0, 11.3, 11.5], "RPBE": [11.0, 11.3, 11.5], "range": [0.7, 0.6, 0.5], "range_without_RPBE": [0.7, 0.6, 0.5]}}, "from_the_gas": {"about": "Of an ideal gas that is trapped at every collision, and then either leaves or takes this step, on 15 sites a nm². It assumes a free way to where the path begins, which may be a ready hole in the layer, so the real chance may be orders of magnitude lower.", "collisions_per_site_and_s_at_10_Pa": [5700.0, 5200.0, 4800.0], "log10_chance_per_collision_if_the_way_in_is_free": {"rev-vdW-DF2": [0.0, 0.0, 0.0], "r²SCAN+rVV10": [0.0, 0.0, 0.0], "optB88-vdW": [0.0, 0.0, 0.0], "RPBE": [0.0, 0.0, 0.0], "range": [0.0, 0.0, 0.0], "range_without_RPBE": [0.0, 0.0, 0.0]}}}, "in_rev-vdW-DF2": {"apart": {"MoO2Cl2*": "Mo to 2 Mo and 3 Si; Cl to 1 Si (×2); O to 1 Mo and 1 Si; O to 1 Si"}, "along_the_path": {"before": {"eV_against_the_top_on_the_structures_mesh": -0.14, "parting_Mo1–Cl3_Å": 2.5, "bonded": "Mo to 2 Mo and 3 Si; Cl to 1 Si (×2); O to 1 Mo and 1 Si; O to 1 Si"}, "top": {"eV_against_the_top_on_the_structures_mesh": 0.0, "parting_Mo1–Cl3_Å": 3.12, "bonded": "Mo to 2 Mo and 4 Si; Cl to 1 Si (×2); O to 1 Mo and 1 Si; O to 1 Si"}, "after": {"eV_against_the_top_on_the_structures_mesh": -0.06, "parting_Mo1–Cl3_Å": 3.79, "bonded": "Mo to 2 Mo and 3 Si; Cl to 1 Si (×2); O to 1 Mo and 1 Si; O to 1 Si"}}, "at_the_top": {"bonds_to_the_slab_Å": {"Mo1–Si(s)": [2.25, 2.76, 3.02, 3.15], "Mo1–Mo(s)": [2.99, 3.12], "Cl2–Si(s)": [2.25], "Cl3–Si(s)": [2.15], "O4–Si(s)": [1.68], "O4–Mo(s)": [2.3], "O5–Si(s)": [1.61]}, "own_bonds_Å": {"Mo1–Cl2": 2.63, "Mo1–O4": 2.07, "Mo1–O5": 2.06}, "bader_charge_e": -3.22, "bader_charges_e": {"Mo1": 0.88, "Cl2": -0.65, "Cl3": -0.69, "O4": -1.38, "O5": -1.38}, "work_function_eV": {"the_layer_alone": 5.02, "with_it": 5.41}, "moment_of_the_cell_μB": 0.45, "wavenumbers_cm-1": "61i 82 103 129 147 183 208 214 248 289 324 388 479 615 740", "to_the_nearest_spectators_Å": ["O4–O(l) 2.64", "O5–O(l) 2.68", "Cl3–O(l) 2.85"], "structure_Å": "Mo1 0.00 0.00 0.31; Cl2 0.22 2.35 1.46; Cl3 2.71 0.29 1.83; O4 0.12 -2.04 -0.01; O5 -1.82 0.03 1.29; Si(s) -0.87 -0.74 -2.49; Mo(s) -1.57 1.64 -1.82; Mo(s) 1.44 -1.52 -1.82; Si(s) 0.96 1.05 -1.43; Si(s) 3.09 0.15 -0.28; Si(s) -2.62 0.86 0.17; Si(s) -0.21 3.51 -0.42; Si(s) -1.09 -3.18 -0.24; O(l) -2.31 -2.70 0.79; O(l) -4.22 0.97 0.57; O(l) 2.97 -1.62 -0.26"}}, "doubts": ["Some of these results are doubtful; see the notes after them."], "notes_on_the_results": {"doubts": ["MoO2Cl2*, with the layer, moves an atom of the slab by about 1.9 Å, so it doesn't simply lie on the face as that was cut.", "In rev-vdW-DF2 1 of 3 starts of MoO2Cl2* didn't stay as they were. The lowest of those became MoO2Cl* + Cl*, 0.33 eV below the given state, which may be short-lived.", "On PET-MAD 7 of 56 starts of MoO2Cl2* broke up, so it may split where it reaches the slab, as most of those starts put it in a ready hole in the layer. Its state is only the lowest that stayed whole.", "The top, with the layer, moves an atom of the slab by about 1.91 Å, so it doesn't simply lie on the face as that was cut."]}, "run_times": ["a search for a fragment's layers with the learned potential PET-MAD (105 atoms): 2,355 s on 16 vCPUs (AMD EPYC).", "anneals by molecular dynamics, and relaxations with a learned potential, and not DFT (93 atoms): 99 s on one shared H100.", "relaxations with a learned potential, and not DFT (93 atoms): 1 s on one shared H100.", "rev-vdW-DF2 relaxation of a slab in our DFT code, 5 runs (93 atoms): 51 to 210 s each on 16 vCPUs (AMD EPYC).", "rev-vdW-DF2 single point on a slab in our DFT code, with a search for lower electronic states, 3 runs (93 to 98 atoms): 22 to 371 s each on 16 vCPUs (AMD EPYC).", "a search for a fragment's poses with the learned potential PET-MAD (89 atoms): 1,492 s on 16 vCPUs (AMD EPYC).", "a search for a step's saddles with the learned potential PET-MAD, 2 runs (89 to 98 atoms): 1,241 to 1,477 s each on 16 vCPUs (AMD EPYC).", "a search for a fragment's poses among spectators with the learned potential PET-MAD (98 atoms): 748 s on 16 vCPUs (AMD EPYC).", "rev-vdW-DF2 search for a saddle and its ends in our DFT code, with the learned potential PET-MAD choosing the steps (98 atoms): 828 s on 16 vCPUs (AMD EPYC).", "r²SCAN+rVV10 single point on a slab in our DFT code, with a search for lower electronic states, 2 runs (93 to 98 atoms): 140 to 561 s each on 16 vCPUs (AMD EPYC).", "optB88-vdW single point on a slab in our DFT code, with a search for lower electronic states, 2 runs (93 to 98 atoms): 36 to 529 s each on 16 vCPUs (AMD EPYC, Intel Xeon).", "RPBE single point on a slab in our DFT code, with a search for lower electronic states, 2 runs (93 to 98 atoms): 26 to 879 s each on 16 vCPUs (AMD EPYC, Intel Xeon).", "rev-vdW-DF2 force constants of an adsorbate by finite differences in our DFT code (98 atoms): 2,378 s on 16 vCPUs (Intel Xeon)."]}